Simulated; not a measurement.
{"property": "binding of a point defect to a dislocation", "host": "InP", "host_structure": "zinc-blende", "dislocation": "30° Shockley partial", "burgers_vector": "1/6⟨112⟩, 2.41 Å long", "line": "⟨110⟩", "glide_plane": "{111}", "core": "In core", "form": "glide set, with its core atoms paired along the line", "defect": "Sb in place of P", "series": ["Substitutes for P, and its vacancy, at the 30° Shockley partial (In core) in InP, by defect", "Sb in place of P at the dislocations of InP, by dislocation"], "definition": "The defect's energy in the perfect crystal less that at its best place found at the core, each over the same cell without it, so that a positive value means attraction. The defect is defined by the atoms added and removed, and may take any shape. The main value has the Fermi level 65% of the way up each method's own gap, which is about as near to the middle as the clean cores stay neutral in HSE06, and on each side the charge that HSE06 makes stable there, among those found. The cores' own bands keep their filling.", "cell": "A periodic cell of 576 atoms, 16.7 Å long along the line, has two straight dislocations of opposite sign, joined by a ribbon of intrinsic stacking fault. Each lies 20 Å from the nearest other, and the cell was strained to cancel its mean stress, except along the line. The two cores are chemically unlike, and can carry opposite charges, which shifts each one's electrostatic potential. One dislocation takes the defect.", "method": "Plane-wave PAW DFT in our DFT code, at 0 K, with no vibrations or spin–orbit coupling. Every run has a cutoff of 330 eV (the middle of its fade, and below the program's default for many elements) and Gaussian smearing of 0.01 eV. r²SCAN relaxed the structures, at its own lattice. The values in HSE06 and a dielectric-dependent r²SCAN hybrid (10.3% exact exchange, which is 1/ε∞ in r²SCAN) are single points on those. Each supercell's energy follows our DFT code's search for lower electronic states, magnetic ones included. The reference is a perfect supercell of 576 atoms with the same length along the line. Forces are under 0.02 eV/Å, at the k-point (¼, ¼, ¼). Charged cells have Kumagai and Oba's correction, with r²SCAN's static permittivity (a mean of 12.7), and the two cells are aligned by the potential at the atoms farthest from the cores. A charge counts only where our own test finds its carriers bound to the defect, and not spread through the cell or along a core. A carrier that only a hybrid's own relaxation would trap is missed.", "search": "At the core the learned potential PET-MAD made 68 relaxations, from unlike sites and from random leaps. At each charge of the main search another learned potential relaxed 48 starts. DFT relaxed 20 structures: the lowest of those and some sites picked for their strain or bonding, and at other charges its own lowest and some with a bond opened. The perfect crystal was searched likewise, with 3 in DFT.", "known_errors": "This kind of calculation missed its small check against measurements. In Si, r²SCAN binds neutral O 44% and neutral B 90% more strongly than measured, and neutral Au 53% more weakly, though measurements average over sites. A weaker check of sites, mostly against images of nitride alloys, passed with 9 of 10: in eight cases in GaN, AlN and diamond (four from one experiment) r²SCAN puts the solute on the observed side of the core, as its size alone would, and in GaN it picks the dislocation that gathers more Al, but not the one that gathers more Mg. Binding energies in other hosts, and the charge levels, are unchecked. In 15 repeats, a cell with 1.8 times the atoms changed r²SCAN's binding by 0.025 eV (3%) on average, and by up to 0.08 eV (20%) for a charged dopant in GaAs. In 5, a longer line changed it by 0.016 eV (1%) on average. In 29 random cases, two searches from different seeds, one twice as wide and neither with exchanges of atoms, gave main values within 0.05 eV in 25. For a vacancy and an interstitial in SiC they differed by 0.6 and 0.7 eV (19 and 66%). In 6 cases the energy at some charge differed by over 0.1 eV, so the other charges and the levels are less sure. On 67 bindings in 14 semiconductors, r²SCAN in VASP differed by 0.024 eV (2%) on average, and at most by 0.18 eV (43%), for Cu in InP. That leaves out five in which VASP ended in another spin state, and those in which it gave no value. In 58 tests of r²SCAN, PBEsol and RPBE on small cells, these settings gave forces within 0.5% of those at 600 eV with the default cores.", "charge": {"at_the_core": 0, "in_the_perfect_crystal": 0}, "binding_energy_eV": {"r²SCAN": 0.33, "HSE06": 0.33, "dielectric-dependent r²SCAN hybrid": 0.34}, "agreement": "All find attraction. They span 0.01 eV, or 3% of their mean size.", "by_charge": {"+3": {"r²SCAN at the core": "4 In at 2.74–2.81 Å, 1.0 μB, but not stable while the clean core is neutral, so the core itself may hold these carriers", "r²SCAN in the perfect crystal": "not calculated"}, "+2": {"r²SCAN at the core": "4 In at 2.75–2.83 Å, 0.0 μB, but not stable while the clean core is neutral, so the core itself may hold these carriers", "r²SCAN in the perfect crystal": "leaves holes in a band"}, "+1": {"r²SCAN at the core": "4 In at 2.75–2.83 Å, 1.0 μB, but not stable while the clean core is neutral, so the core itself may hold these carriers", "r²SCAN in the perfect crystal": "not calculated"}, "0": {"r²SCAN at the core": "4 In at 2.75–2.84 Å, 0.0 μB", "r²SCAN in the perfect crystal": "4 In at 2.75 Å, 0.0 μB", "binding_eV": {"r²SCAN": 0.33, "HSE06": 0.33}}, "−2": {"r²SCAN at the core": "leaves electrons in a band", "r²SCAN in the perfect crystal": "leaves electrons in a band"}}, "charge_levels": {"about": "Transitions between the charges that count, in eV above the perfect crystal's valence edge, so with no shallow, hydrogen-like ones. HSE06 has only the charges that r²SCAN makes stable in or near its gap, at the core or in the crystal. The core's are given only within the window in which the clean core stays neutral, as judged by the clean array's bands and by opening a bond to trap two carriers.", "r²SCAN": {"crystal's_gap": 1.03, "in_the_perfect_crystal": "none found", "window": [0.56, 1.01], "at_the_core": "none found", "binding_eV_with_the_Fermi_level_at_the_window's_ends": [0.35, 0.33]}, "HSE06": {"crystal's_gap": 1.36, "in_the_perfect_crystal": "none found", "window": [0.83, 1.33], "at_the_core": "none found", "binding_eV_with_the_Fermi_level_at_the_window's_ends": [0.35, 0.33]}}, "by_place": {"about": "r²SCAN's binding at each unlike place that it relaxed, with the charge 0 there and in the perfect crystal.", "columns": ["x from the core's middle (Å)", "y", "the clean site's volume (% over the crystal's)", "nearest atoms", "binding (eV)"], "rows": [[-0.4, -3.6, 3.9, "4 In at 2.75–2.84 Å", 0.33], [-0.5, -3.6, 4.8, "4 In at 2.75–2.83 Å", 0.3], [2.1, -0.2, 7.3, "4 In at 2.76–2.81 Å", 0.19], [9.2, -10.6, 0.0, "4 In at 2.75 Å", 0.0, "between the dislocations"], [2.4, -0.4, 0.0, "4 In at 2.74–2.77 Å", -0.06], [-1.1, 6.7, -2.0, "4 In at 2.73–2.74 Å", -0.15], [-0.4, -3.6, 3.9, "4 In at 2.75–2.83 Å", -0.86]]}, "structures_in_r²SCAN": {"about": "Of the main states. Atoms are given in Å from the guest, with z along the line, and at the core y normal to {111}. The crystal's nearest neighbours are 2.56 Å apart. A Löwdin charge depends on its basis, and suits only a comparison of the two places.", "clean_core": {"period_ang": 8.35, "in_8.35_ang_of_line": {"rings_of_3_4_5_or_7_atoms": {"5": 3}, "atoms_without_their_four_usual_neighbours": {"In bonded to 1 In and 3 P": 2}}, "shortest_and_longest_bonds_ang": {"In–P": [2.51, 2.65], "In–In": [2.8, 2.8]}, "least_and_greatest_bond_angle_deg": [89, 128]}, "at_the_core": {"ang_from_the_core's_middle": 3.6, "side": "away from the extra half-plane (stretched)", "clean_site's_Voronoi_volume_percent_over_the_crystal's": 3.9, "clean_site's_neighbours": {"In": 4}, "electron's_potential_energy_at_the_clean_site_over_the_far_atoms'_eV": -0.04, "nearest_atoms": "4 In at 2.75–2.84 Å", "ang_off_its_site": 0.07, "host_atoms_that_moved_over_0.3_bonds": 0, "Lowdin_charge_e": -0.03, "moment_added_to_the_cell_muB": 0.0, "atoms": ["Sb 0.00 0.00 0.00", "In -1.41 0.84 2.20", "In -0.06 -2.78 0.17", "In 2.65 0.78 0.57", "In -1.48 0.81 -2.28", "P 3.71 -0.14 -1.58", "P -1.57 3.35 1.72", "P -0.04 -0.04 -4.18", "P 1.17 -3.57 -1.92", "P -0.04 -0.04 4.27", "P -3.80 -0.12 2.06", "P -2.51 -3.57 0.08", "P 1.16 -3.57 2.31", "In 0.58 4.32 0.65", "In 2.41 0.77 -3.62", "P -3.85 -0.15 -2.17", "P 2.87 3.28 1.01", "P -1.78 3.31 -2.54", "P 3.69 -0.16 2.69"]}, "in_the_perfect_crystal": {"nearest_atoms": "4 In at 2.75 Å", "ang_off_its_site": 0.0, "host_atoms_that_moved_over_0.3_bonds": 0, "Lowdin_charge_e": -0.02, "moment_added_to_the_cell_muB": 0.0, "relaxation_volume_from_the_cell's_pressure_ang3": 16.2, "atoms": ["Sb 0.00 0.00 0.00", "In -1.30 0.92 2.24", "In -1.30 0.92 -2.24", "In 0.00 -2.75 0.00", "In 2.60 0.92 0.00", "P 0.00 0.00 4.23", "P 0.00 0.00 -4.23", "P 3.67 0.00 2.12", "P 3.67 0.00 -2.12", "P 1.22 -3.46 2.12", "P 1.22 -3.46 -2.12", "P 2.44 3.46 0.00", "P -2.45 -3.46 0.00", "P -1.23 3.46 2.12", "P -1.23 3.46 -2.12", "P -3.68 0.00 -2.12", "P -3.68 0.00 2.12"]}}, "run_times": ["r²SCAN relaxation of the host alone in the dipole's cell, with a search for lower electronic states, in our DFT code (576 atoms): 53 s on one H100.", "a search of a defect's sites and shapes, with the learned potential PET-MAD, 2 runs (576 atoms): 169 to 280 s each on 16 vCPUs (AMD EPYC).", "r²SCAN relaxation of the defect in the dipole's cell, with a search for lower electronic states, in our DFT code, 20 runs (576 atoms): 50 to 195 s each on one H100.", "relaxations with a learned potential, and not DFT, 8 runs (576 atoms): 2 to 10 s each on one shared H100.", "r²SCAN relaxation of the host after the guest has left, in the dipole's cell, with a search for lower electronic states, in our DFT code, 2 runs (576 atoms): 73 to 82 s each on one H100.", "HSE06 single point of the defect in the dipole's cell, with a search for lower electronic states, in our DFT code, 3 runs (576 atoms): 121 to 125 s each on one H100.", "HSE06 single point of the host alone in the dipole's cell, with a search for lower electronic states, in our DFT code (576 atoms): 116 s on one H100.", "r²SCAN relaxation of carriers that the clean core traps, in the dipole's cell, with a search for lower electronic states, in our DFT code, 2 runs (576 atoms): 49 to 128 s each on one H200.", "HSE06 single point of carriers that the clean core traps, in the dipole's cell, with a search for lower electronic states, in our DFT code (576 atoms): 108 s on one H200.", "dielectric-dependent r²SCAN hybrid single point of the defect in the dipole's cell, with a search for lower electronic states, in our DFT code (576 atoms): 162 s on one H100.", "dielectric-dependent r²SCAN hybrid single point of the host alone in the dipole's cell, with a search for lower electronic states, in our DFT code (576 atoms): 146 s on one H200.", "r²SCAN relaxation of the host alone in the perfect supercell, with a search for lower electronic states, in our DFT code (576 atoms): 46 s on one H100.", "r²SCAN relaxation of the defect in the perfect supercell, with a search for lower electronic states, in our DFT code, 3 runs (576 atoms): 48 to 70 s each on one H100.", "HSE06 single point of the defect in the perfect supercell, with a search for lower electronic states, in our DFT code (576 atoms): 122 s on one H100.", "HSE06 single point of the host alone in the perfect supercell, with a search for lower electronic states, in our DFT code (576 atoms): 111 s on one H200.", "dielectric-dependent r²SCAN hybrid single point of the defect in the perfect supercell, with a search for lower electronic states, in our DFT code (576 atoms): 166 s on one H100.", "dielectric-dependent r²SCAN hybrid single point of the host alone in the perfect supercell, with a search for lower electronic states, in our DFT code (576 atoms): 148 s on one H200."]}